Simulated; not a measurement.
{"formula": "BaTaSbS6", "space_group": "P312", "property": "orbital make-up of the electronic states", "method": {"name": "r²SCAN+rVV10, with Löwdin's projections of the states", "program": "our DFT code", "known_error": "In our tests on 61 crystals, our DFT code and VASP agreed within 0.05 eV on a centre and 1 point on a share nine times in ten, but another choice of orbitals often changes a share by 10 to 60% of itself, and typically moves a centre by 0.1 eV, or by 0.3 for an early metal's d and 0.7 for a metal's p."}, "notes": ["Our DFT code projects the states on free atoms' orbitals, made orthogonal by Löwdin's method, and our own script averages over energy, so counts and shares are approximate.", "A shell's centre is the mean energy of the middle 80% of its filled states, over all its element's atoms, and its marks are the means around their 10% and 90% points. Its count includes its share of the bonds, so a formally empty shell has one too.", "Energies are from the valence-band top, and states are counted down to −17 eV. A shell may have gaps between its marks, so its centre is a mean and needn't be a level. Weight in a distant band can pull a mark far out, and the centre too.", "The shares of the highest filled and the lowest empty state are means over any states that are degenerate with them. Those within 0.3 eV can differ, since a flatter band nearby can outweigh that state.", "The rest of the states lies in shells that aren't named, such as most elements' outer s, or in no orbital, as between the atoms. Most metals' empty p shells aren't projected on, so their neighbours' counts and shares take in part of that weight.", "The empty d shell of Ba is projected on for the shares, and not for the counts.", "The d shell of Ba is wide enough to take in part of the neighbours' states, so its weight in the filled states can be too high.", "These states are calculated without spin–orbit coupling, which would split Ba 5p, Sb 5p and Ta 5d."], "caution": "The crystal's structure or ground state is in some doubt; see the notes after the results.", "values": {"filled_shells": {"Ba 5p": {"electrons_per_atom": 6.0, "centre_eV": -12.09, "lower_mark_eV": -12.7, "upper_mark_eV": -11.3}, "Ta 5d": {"electrons_per_atom": 3.5, "centre_eV": null, "lower_mark_eV": null, "upper_mark_eV": -1.3}, "Sb 5s": {"electrons_per_atom": 1.4, "centre_eV": -9.98, "lower_mark_eV": -13.9, "upper_mark_eV": -6.2}, "Sb 5p": {"electrons_per_atom": 2.4, "centre_eV": null, "lower_mark_eV": null, "upper_mark_eV": -2.0}, "S 3p": {"electrons_per_atom": 4.7, "centre_eV": -1.93, "lower_mark_eV": -4.4, "upper_mark_eV": -0.3}}, "shares_within_0.3_eV_of_the_valence_band_top_percent": {"S 3p": 95, "Ta 5d": 1, "Ba 5d": 1, "the rest": 2}, "shares_within_0.3_eV_of_the_conduction_band_bottom_percent": {"S 3p": 48, "Ta 5d": 28, "Sb 5s": 16, "Ba 5d": 2, "the rest": 5}, "shares_of_the_highest_filled_state_percent": {"S 3p": 98, "the rest": 2}, "shares_of_the_lowest_empty_state_percent": {"S 3p": 44, "Ta 5d": 29, "Sb 5s": 17, "Ba 5d": 4, "the rest": 7}}, "structure": {"cell": {"a": 6.476, "c": 6.702}, "sites": [["Ba", "1a", 0, 0, 0], ["Ta", "1d", "1/3", "2/3", 0.5], ["Sb", "1f", "2/3", "1/3", 0.5], ["S", "6l", 0.0081, 0.3941, 0.7165]], "relaxed_in": "r²SCAN+rVV10", "starting_structure": "a calculated one from the Alexandria database"}, "ground_state": {"method": "r²SCAN+rVV10", "program": "our DFT code", "energy_above_hull_meV_per_atom": 97, "magnetic_order": "none"}, "notes_on_the_results": {"notes": ["Part of Ta 5d lies far down, among the s bands, which pull its lower mark down to −10.1 eV, and can pull its centre too, which comes out at −3.32 eV, so neither is given as a value.", "Part of Sb 5p lies far down, among the s bands, which pull its lower mark down to −12.5 eV, and can pull its centre too, which comes out at −6.12 eV, so neither is given as a value.", "The highest energy at which Ba 5p holds most of the states is −12.38 eV, with no empty range between that and the next filled states.", "The remaining notes are on the crystal's structure and ground state.", "In r²SCAN+rVV10, a gap as narrow as this crystal's is often half the real one, or less."]}, "run_times": {"this_property": ["Our DFT code, r²SCAN+rVV10 single point with density of states, 2 runs (9 atoms, 5×5×5 k-mesh, 900-point k-mesh for the density of states): 13 to 23 s each on 16 vCPUs (AMD EPYC).", "Of these, the runs added for the analysis of the shells (methods run: r²SCAN+rVV10) used 6.1 vCPU-minutes.", "Of these, the runs added for the analysis of the band edges (methods run: r²SCAN+rVV10) used 3.5 vCPU-minutes.", "A calculation may also rest on runs that weren't added for it."]}}